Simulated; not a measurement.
{"formula": "Ba2NpRuO6", "space_group": "Fm-3m", "property": "effective masses", "method": {"name": "r²SCAN without spin–orbit coupling or phonons, as the bare bands' conductivity masses, averaged over each edge's carriers at 300 K", "program": "The DFT code and BoltzTraP2 26.3.1", "known_error": "We have no test on magnets or on f bands, whose masses depend strongly on the functional."}, "notes": ["The distance to the next band is the least at one k-point, among the states within 0.1 eV of the edge.", "A density-of-states mass is that of one band with both spins which would hold as many carriers.", "The moments are held in their order, which a real crystal may have lost at 300 K. Another order, even of nearly the same energy, can halve or double a heavy mass.", "In reality an actinide's 5f bands are much changed by spin–orbit coupling and by correlation, which are left out, so the figures for any edge that is made of them are only a rough guide.", "Coordinates of k are in the reciprocal axes of the conventional cell.", "The remaining notes are on the crystal's structure and ground state.", "A partly filled 5f shell has several states in r²SCAN, and a calculation can end in one that is up to 0.1 eV per atom above the lowest, with another gap and another ranking of the magnetic orders.", "The ground state's moments on neptunium are the spins alone, without the orbital moments that spin–orbit coupling brings. The real moments on neptunium, and their order, may be quite different, or they may vanish.", "r²SCAN puts the filled 5f levels of neptunium too high and the empty ones too low, so the real gap may be much wider than r²SCAN's, as it was by 1.5 to 2 eV in our tests of three dioxides.", "With spin–orbit coupling a gap in r²SCAN is usually too narrow, so it needn't be nearer the real one than the gap without.", "The magnetic orders were compared without spin–orbit coupling, which is strong on Ru, and can change which is lowest.", "r²SCAN can choose the wrong magnetic order, or give one to a crystal that really has none."], "caution": "Some of these results are doubtful; see the notes after them.", "values": {"electron_mass_mₑ": 2.5, "electron_density_of_states_mass_mₑ": 7.5, "effective_density_of_conduction_states_at_300_K_per_cm3": 5.2e+20, "conduction_bottom_at": "near k = (0.5, 0.5, 0)", "distance_to_the_next_conduction_band_of_its_spin_eV": 0.0, "distance_to_the_conduction_bottom_of_the_other_spin_eV": 0.64, "hole_mass_mₑ": 0.47, "hole_density_of_states_mass_mₑ": 2.6, "effective_density_of_valence_states_at_300_K_per_cm3": 1.1e+20, "valence_top_at": "X", "distance_to_the_next_valence_band_of_its_spin_eV": 0.0, "distance_to_the_valence_top_of_the_other_spin_eV": 0.41}, "structure": {"cell": {"a": 8.328}, "sites": [["Ba", "8c", 0.25, 0.25, 0.25], ["Np", "4a", 0, 0, 0], ["Ru", "4b", 0.5, 0.5, 0.5], ["O", "24e", 0.2524, 0, 0]], "relaxed_in": "r²SCAN", "starting_structure": "a calculated one from the Alexandria database"}, "ground_state": {"method": "r²SCAN", "program": "dft", "energy_above_hull_meV_per_atom": 34, "magnetic_order": "ferrimagnetic"}, "notes_on_the_results": {"notes": ["Spin–orbit coupling, which is left out, takes much of r²SCAN's gap, so the real masses may be far from these, and even several times lighter.", "Two bands of one spin meet at the valence top, to within 5 meV.", "HSE06 puts the conduction bottom at Γ, so the electrons' masses may differ from these.", "HSE06 puts the valence top at L, so the holes' masses may differ from these.", "The gap of these bands, 0.10 eV, is well under HSE06's, 0.93, but HSE06 can overstate the gaps of such compounds, so either may be the nearer.", "The real crystal may be a metal, without these band edges.", "The remaining notes are on the crystal's structure and ground state.", "The gap depends on the magnetic order: on the k-points of the final runs in r²SCAN, an order with opposed spins at +7.3 meV per Np has a gap about 0.4 eV wider than the given order's."]}, "run_times": {"this_property": ["r²SCAN single point with band energies, 2 runs (10 atoms, 8×8×8 k-mesh, spin-polarised): 40 s (bands at 2 k-points) and 41 s (bands at 20 k-points) on 4 vCPUs (Intel Xeon).", "r²SCAN single point with band energies, 5 runs (10 atoms, 8×8×8 k-mesh, spin-polarised): from 25 s (bands at 112 k-points) to 48 s (bands at 320 k-points) on 16 vCPUs (Intel Xeon), summing to 2.8 min.", "BoltzTraP2, band interpolation and Boltzmann transport (10 atoms, 9 bands, 578 irreducible k-points): 18 s on 4 vCPUs (Intel Xeon).", "Together these used 51 vCPU-minutes."]}}